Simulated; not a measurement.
{"subject": "A step of wet etching: the Ge–H bond of Ge(SiH₃)₃–H, attacked in water by H₂O₂ with HCl, as an oxidant, with 3 further water molecules", "context": "The cluster is a free molecule that stands for one site of SiGe, with no lattice to hold it. The etchant is met in the SC-2 clean. Clusters and etchants are crossed systematically, so this needn't be a workable etch, and one step's rate isn't a film's etch rate.", "cluster_smiles": "[SiH3][Ge:1]([SiH3])([SiH3])[H:2]", "etchant_smiles": "[OH:3][OH:4].Cl", "numbered_atoms": "1 is the centre, 2 leaves it, and 3 or an atom like it attacks, and parts from 4. Protons on N, O, S and halogens are free to move, so the names are of the starting forms.", "total_charge": 0, "method": {"search": "A learned potential (OrbMol-v2), with a correction for the solvent that we fitted to DFT, searched at random for the complexes, intermediates and saddles, with protons passing directly or by way of the other molecules. It kept only paths on which the named etchant breaks the named bond, though a water may bind the centre too, and which leave the cluster's other bonds whole. So an attack by another of the molecules, on another bond or on a capping group may be faster. Most of that search ran on a quicker network that we taught to copy the potential, which then refined the lowest. All structures are closed shells, so no path by way of radicals, or of the solid's own electrons and holes, was searched.", "structures_and_vibrations": "B3LYP-D4 in PySCF, in a C-PCM continuum of water with SMD's radii (but at least 2 Å for metals), then converged the lowest candidates, followed each saddle downhill to both its ends by relaxations in short steps, and gave the vibrations, by differences of its forces. Its basis is def2-SVP on H to F, and def2-TZVP on heavier atoms without the main groups' f functions, with diffuse functions on N, chalcogens and halogens. Every structure, vibration and energy here is from DFT or beyond. ", "energies": "Final energies are single points by PySCF, in the def2-TZVPD basis with density fitting, in SMD's continuum of water at 25 °C, with SMD18's radii for Br and I and at least 2 Å for each metal. Elements past Kr have def2's scalar-relativistic core potentials, and there is no other relativity, no spin–orbit coupling and no counterpoise correction. The second continuum is C-PCM, with 1.2 times the van der Waals radii (1.32 Å for H, and at least 2.4 Å for metals) and no surface tensions. The values in a vacuum are on the same structures. There most ions with two or more negative charges don't bind their last electrons, which only the basis holds in. CCSD(T) is a composite estimate of its basis limit in a vacuum, with ωB97M-V's solvation energy added: Hartree–Fock in quadruple zeta, MP2's correlation extrapolated from triple and quadruple zeta (both by PySCF), and Psi4's DLPNO-CCSD(T) less its local MP2 in triple zeta, with its normal cut-offs, but for a tight one on pairs and looser ones on triples. The bases are jun-cc-pV(n+d)Z for H, B to F and Al to Cl, cc-pwCVnZ for the d block, and aug-cc-pwCVnZ less its highest diffuse shell for the heavier p block, with core potentials from Cu on. The d block's outer cores and the heavier p block's d shells are correlated, and other cores are frozen. On 14 small reactions of ours, the local approximation was 0.014 eV (0.6% of their mean size) from canonical CCSD(T) on average, and at most 0.04 eV (3%), and bound every complex a little too weakly.", "charges_and_bond_orders": "Charges, Wiberg's bond orders (both in intrinsic atomic orbitals) and frontier levels are ωB97M-V's in SMD. Atoms are numbered by their lines in that point's own structure, and angles are in degrees.", "free_energies": "A free energy adds to each method's energy the zero-point and thermal terms of a rigid rotor and harmonic oscillator, with Grimme's free-rotor entropy for soft modes, at 1 mol/L. Each state is the lowest arrangement that was found for it, with no symmetry number or entropy of conformers, so values are for one bond. Changes of conformer and of hydrogen bonds, the moves of protons away from an intermediate's centre or within the reactants' and products' complexes, and a metal's uptake of water are all taken to be fast.", "barriers_and_rates": "The barrier is the largest rise in free energy along the path, from the separate reactants, their complex, or any intermediate that is reached before that rise's top. B3LYP-D4, with estimated thermal terms, judges which minima off the path are so reached. But where such a minimum seemed deep enough to raise the barrier, and its way in lay within about 30 kJ/mol of that top, ωB97M-V at 25 °C settles it for all methods. Every method's barrier is along the path that is lowest by ωB97M-V, which needn't be its own lowest. Rates are Eyring's, with no tunnelling or recrossing. The continuum is that of pure water at 25 °C at every temperature, which is a rough stand-in for a hot or concentrated bath, and its own entropy is counted in the energy. Bringing molecules together costs a gas's entropy here, so a barrier from the separate reactants probably grows too fast with temperature, by roughly 15 kJ/mol in 100 K, and these rates give no reliable activation energy."}, "known_errors": "These calculations missed their check against measurements, in every method. On 31 measured rates of molecules in water, ωB97M-V's barriers are 13 kJ/mol (17%) off on average, which is over a hundredfold in rate. It orders 49 of 53 clearly different pairs of molecules' rates rightly, but its differences are about as far off as the measured ones are large. Against 19 etch rates of Si, Ge and their compounds, each taken as one site's barrier, it's 27 kJ/mol (30%) off, and orders only 16 of 21 clear pairs rightly, so it doesn't predict selectivities. Its 22 activation energies are 30 kJ/mol (51%) too low on average. No molecule tested an oxidation, fluoride's attack on Si, or any bond of Si or Ge but Si–O, and nothing tested HfO₂, ZrO₂, a low-k film or any III–V compound but AlN. For bonds of Ge, ωB97M-V rightly makes SiGe slower than Si in TMAH, but with a barrier 40 kJ/mol (46%) too high. That of Ge in H₂O₂ is 57 (83%) too high, which wrongly makes it slower than Si there, though it really etches far faster. In our oxidations by peroxides, ωB97M-V is on average 14 kJ/mol (about 12% of the barrier) above CCSD(T) at 100 highest saddles whose O–O is over 1.7 Å, by up to 49, but on average level with it at 292 shorter ones. So a barrier with a long O–O is probably too high, and its choice between two mechanisms with unlike O–O lengths is unreliable. The products' complex is the lowest oxidised form that was found, which may lie further steps beyond the last saddle. In our own tests, three new searches in place of the one, with an earlier and less thorough way of following them up, moved 102 barriers by 4 kJ/mol (6%) on average, 13 of them by over 10, and by at most 26. Converging and vibrating the structures again in a triple-zeta basis on every atom moved 21 smaller cases' barriers by 1.2 kJ/mol (1.4%) on average, and by at most 4. The forces leave out the grid's response. Adding it, on a finer grid, moved 34 structures' free energies by 0.3 kJ/mol on average (0.4% of a typical barrier), and by at most 3.", "separate_reactants": {"about": "The zero of every level is the cluster alone at 1 mol/L, and the etchant together with its waters at 1 mol/L, each in the continuum. That leaves out the coming together of Cl⁻, H₃O⁺ and H₂O₂ from a dilute bath, whose free energy is +42 kJ/mol by ωB97M-V at 1 mol/L, from three waters round each.", "cluster": {"centre": "Ge2", "centre's_charge": -0.13, "centre's_neighbours": [{"atoms": "Ge2–H8", "group": "H, which leaves", "length_ang": 1.547, "bond_order": 0.97, "charge": -0.05}, {"atoms": "Ge2–Si1", "group": "SiH₃", "length_ang": 2.391, "bond_order": 0.99, "charge": 0.45, "angle_from_the_leaving_atom": 108}, {"atoms": "Ge2–Si3", "group": "SiH₃", "length_ang": 2.391, "bond_order": 0.99, "charge": 0.45, "angle_from_the_leaving_atom": 109}, {"atoms": "Ge2–Si4", "group": "SiH₃", "length_ang": 2.391, "bond_order": 0.99, "charge": 0.45, "angle_from_the_leaving_atom": 108}], "highest_filled_eV": -9.609, "lowest_empty_eV": 1.008}, "etchant_with_its_waters": {"molecules": "H₂O₂ + Cl⁻ + H₃O⁺ + 2 H₂O", "highest_filled_eV": -9.955}}, "mechanism": "oxidation in one step", "lowest_path_found": [{"point": "the reactants' complex", "molecules": "GeSi₃H₁₀ + H₂O₂ + Cl⁻ + H₃O⁺ + 2 H₂O", "free_energy_at_25_C_kJ_per_mol": {"ωB97M-V": 29.6, "PBE0-D3(BJ)": 28.9, "r²SCAN-D4": 31.7, "LC-ωPBE-D3(BJ)": 26.9, "ωB97M-V in C-PCM": 38.9}, "energy_without_thermal_terms_by_ωB97M-V_kJ_per_mol": -19.1, "centre": "Ge2", "centre's_charge": -0.12, "centre's_neighbours": [{"atoms": "Ge2–H5", "group": "H, which leaves", "length_ang": 1.541, "bond_order": 0.95, "charge": -0.07}, {"atoms": "Ge2–Si1", "group": "SiH₃", "length_ang": 2.391, "bond_order": 0.99, "charge": 0.45, "angle_from_the_leaving_atom": 108}, {"atoms": "Ge2–Si3", "group": "SiH₃", "length_ang": 2.391, "bond_order": 0.99, "charge": 0.45, "angle_from_the_leaving_atom": 108}, {"atoms": "Ge2–Si4", "group": "SiH₃", "length_ang": 2.389, "bond_order": 0.99, "charge": 0.45, "angle_from_the_leaving_atom": 109}]}, {"point": "saddle 1", "what": "Between the two ends of its descents, Ge2–O7 forms, H5–O7 forms, Ge2–H5 breaks, O6–O7 breaks and H23 moves from O11 to O6.", "unstable_mode_per_cm": "777i", "that_mode_mostly_changes": ["H5–O7", "Ge2–H5", "O6–O7"], "free_energy_at_25_C_kJ_per_mol": {"ωB97M-V": 125.2, "PBE0-D3(BJ)": 105.1, "r²SCAN-D4": 75.3, "LC-ωPBE-D3(BJ)": 144.7, "ωB97M-V in C-PCM": 125.7}, "energy_without_thermal_terms_by_ωB97M-V_kJ_per_mol": 81.9, "centre": "Ge2", "centre's_charge": -0.08, "centre's_neighbours": [{"atoms": "Ge2–H5", "group": "H, which leaves", "length_ang": 1.62, "bond_order": 0.72, "charge": 0.01}, {"atoms": "Ge2–Si1", "group": "SiH₃", "length_ang": 2.397, "bond_order": 0.97, "charge": 0.46, "angle_from_the_leaving_atom": 102}, {"atoms": "Ge2–Si3", "group": "SiH₃", "length_ang": 2.396, "bond_order": 0.98, "charge": 0.46, "angle_from_the_leaving_atom": 106}, {"atoms": "Ge2–Si4", "group": "SiH₃", "length_ang": 2.396, "bond_order": 0.98, "charge": 0.47, "angle_from_the_leaving_atom": 106}, {"atoms": "Ge2–O7", "group": "OH(O)", "length_ang": 3.035, "bond_order": 0.1, "charge": -0.38, "hydrogen_bonds_accepted": 0, "angle_from_the_leaving_atom": 11}], "other_changing_bonds": [{"atoms": "H5–O7", "length_ang": 1.481, "bond_order": 0.21}, {"atoms": "O6–O7", "length_ang": 1.686, "bond_order": 0.72}, {"atoms": "O6–H23", "length_ang": 1.051, "bond_order": 0.61}, {"atoms": "O11–H23", "length_ang": 1.466, "bond_order": 0.23}]}, {"point": "the products' complex", "molecules": "GeSi₃H₉Cl + 5 H₂O", "free_energy_at_25_C_kJ_per_mol": {"ωB97M-V": -365.8, "PBE0-D3(BJ)": -353.9, "r²SCAN-D4": -349.0, "LC-ωPBE-D3(BJ)": -363.8, "ωB97M-V in C-PCM": -369.4}, "energy_without_thermal_terms_by_ωB97M-V_kJ_per_mol": -417.7, "centre": "Ge2", "centre's_charge": 0.12, "centre's_neighbours": [{"atoms": "Ge2–H5", "group": "H(O), which leaves", "length_ang": 6.268, "bond_order": 0, "charge": 0.41}, {"atoms": "Ge2–Si1", "group": "SiH₃", "length_ang": 2.394, "bond_order": 0.97, "charge": 0.46}, {"atoms": "Ge2–Si3", "group": "SiH₃", "length_ang": 2.394, "bond_order": 0.97, "charge": 0.47}, {"atoms": "Ge2–Si4", "group": "SiH₃", "length_ang": 2.395, "bond_order": 0.96, "charge": 0.47}, {"atoms": "Ge2–Cl8", "group": "Cl", "length_ang": 2.32, "bond_order": 0.69, "charge": -0.47, "hydrogen_bonds_accepted": 0}]}], "barrier": {"at_25_C_kJ_per_mol": {"ωB97M-V": 125.2, "PBE0-D3(BJ)": 105.1, "r²SCAN-D4": 75.3, "LC-ωPBE-D3(BJ)": 144.7, "ωB97M-V in C-PCM": 125.7}, "range_over_the_methods_kJ_per_mol": 69.4, "that_range_as_percent_of_ωB97M-V's_barrier": 55, "by_ωB97M-V_it_runs": "from the separate reactants to saddle 1", "its_parts_by_ωB97M-V_kJ_per_mol": {"energy_in_a_vacuum": 53.0, "the_continuum": 28.9, "zero_point_energy": -6.9, "thermal_enthalpy": 3.1, "minus_T_times_entropy": 47.1}, "the_same_rise_by_the_structures'_B3LYP-D4_kJ_per_mol": 101.5}, "rates": [{"celsius": 25, "barrier_by_ωB97M-V_kJ_per_mol": 125.2, "log10_of_the_rate_per_second_with_1_mol_per_L_of_etchant_with_its_parts_together": {"ωB97M-V": -9.1, "PBE0-D3(BJ)": -5.6, "r²SCAN-D4": -0.4, "LC-ωPBE-D3(BJ)": -12.6, "ωB97M-V in C-PCM": -9.2}}, {"celsius": 80, "barrier_by_ωB97M-V_kJ_per_mol": 134.4, "log10_of_the_rate_per_second_with_1_mol_per_L_of_etchant_with_its_parts_together": {"ωB97M-V": -7.0, "PBE0-D3(BJ)": -4.0, "r²SCAN-D4": 0.4, "LC-ωPBE-D3(BJ)": -9.9, "ωB97M-V in C-PCM": -7.1}}], "net_reaction": {"about": "That bond's reaction with the neutral reagent, between separate molecules in the continuum with no explicit water, each at 1 mol/L but for water, which is pure. The path's own products may differ from these, as by taking up water. Against eight measured equilibria, ωB97M-V's net reactions are 28 kJ/mol (109%) too favourable for the four in which HF replaces a borate's OH, and 6 (47%) off on average for the rest.", "smiles": "OO + [SiH3][GeH]([SiH3])[SiH3] >> O + [OH][Ge]([SiH3])([SiH3])[SiH3]", "free_energy_at_25_C_kJ_per_mol": {"ωB97M-V": -340.3, "PBE0-D3(BJ)": -335.9, "r²SCAN-D4": -337.1, "LC-ωPBE-D3(BJ)": -340.2, "CCSD(T)": -348.8, "ωB97M-V in C-PCM": -334.3}, "energy_without_thermal_terms_by_ωB97M-V_kJ_per_mol": -356.9}, "starts_in_the_search": 8889, "series": ["Ge–H, with H or SiH₃ on the centre, in which what changes is the number of SiH₃ groups on the centre", "Ge–H, with OH or SiH₃ on the centre, in which what changes is the number of SiH₃ groups on the centre", "Ge–H, with F or SiH₃ on the centre, in which what changes is the number of SiH₃ groups on the centre", "Ge–H, with SiH₃ or GeH₃ on the centre, in which what changes is the number of GeH₃ groups on the centre", "M–H with three M′H₃ groups, in which what changes is the elements M and M′", "Ge(SiH₃)₃–H with each etchant"], "structures_ang": {"the separate cluster": ["Si 1.517 1.681 0.146", "Ge -0.335 0.299 -0.470", "Si 0.434 -1.801 -1.315", "Si -1.781 -0.033 1.405", "H 1.044 3.000 0.644", "H 2.298 1.022 1.225", "H 2.415 1.908 -1.017", "H -1.134 1.016 -1.584", "H 1.203 -2.516 -0.263", "H -0.711 -2.656 -1.726", "H 1.320 -1.600 -2.492", "H -2.950 -0.870 1.029", "H -2.279 1.270 1.921", "H -1.041 -0.719 2.496"], "the reactants' complex": ["Si -0.949 -3.072 0.464", "Ge 0.420 -1.124 0.678", "Si 2.395 -1.347 -0.651", "Si 0.972 -0.710 2.966", "H -0.381 0.075 0.137", "O -2.438 2.261 0.019", "O -2.999 0.998 0.405", "Cl -0.421 2.966 2.118", "O 1.310 2.427 -0.400", "O -0.786 -0.321 -2.979", "O -0.687 2.028 -1.922", "H -0.194 -4.282 0.884", "H -1.376 -3.249 -0.950", "H -2.166 -2.957 1.310", "H 3.065 -2.638 -0.347", "H 3.352 -0.245 -0.374", "H 2.055 -1.325 -2.099", "H -0.243 -0.395 3.759", "H 1.596 -1.934 3.537", "H 1.943 0.405 3.089", "H -2.280 0.363 0.212", "H -0.693 1.084 -2.316", "H -1.820 2.504 0.784", "H 1.798 3.237 -0.620", "H 0.845 2.625 0.456", "H -1.157 -0.965 -2.353", "H 0.095 -0.669 -3.196", "H 0.179 2.171 -1.367", "H -1.436 2.090 -1.245"], "saddle 1": ["Si -2.739 -3.155 -0.686", "Ge -1.830 -1.098 0.143", "Si -2.382 0.795 -1.218", "Si -2.191 -0.771 2.489", "H -0.236 -1.326 -0.037", "O 2.864 -0.699 -0.059", "O 1.198 -0.957 -0.014", "Cl 0.269 1.696 1.298", "O 3.132 0.713 2.073", "O 1.294 2.822 -1.444", "O 3.011 0.845 -2.042", "H -4.222 -3.098 -0.598", "H -2.252 -4.301 0.124", "H -2.348 -3.360 -2.104", "H -1.209 1.209 -2.025", "H -2.838 1.928 -0.377", "H -3.483 0.421 -2.146", "H -0.935 -1.004 3.243", "H -3.210 -1.748 2.958", "H -2.696 0.598 2.754", "H 3.896 1.229 -2.145", "H 0.935 -0.067 0.380", "H 2.952 -0.047 -0.879", "H 3.828 1.385 2.005", "H 2.281 1.208 2.003", "H 0.923 2.526 -0.578", "H 0.539 2.796 -2.053", "H 2.398 1.612 -1.862", "H 3.053 -0.152 0.794"], "the products' complex": ["Si -1.260 1.265 -1.077", "Ge -2.098 -0.132 0.677", "Si -1.677 0.479 2.953", "Si -2.290 -2.467 0.184", "H 2.566 0.322 -3.486", "O 2.921 0.033 -2.632", "O 1.480 1.514 1.264", "Cl -4.302 0.587 0.579", "O 2.881 2.207 -0.970", "O 1.428 -1.960 -1.523", "O 0.508 -0.993 0.806", "H 0.114 0.893 -1.481", "H -1.286 2.680 -0.627", "H -2.170 1.113 -2.241", "H -2.800 -0.036 3.778", "H -1.641 1.960 3.061", "H -0.403 -0.089 3.454", "H -1.720 -3.267 1.297", "H -1.549 -2.771 -1.066", "H -3.718 -2.832 0.002", "H 2.013 1.523 2.072", "H 0.866 -1.372 -0.043", "H 2.885 0.838 -2.053", "H 2.392 2.942 -1.370", "H 2.372 1.977 -0.151", "H 1.943 -1.236 -1.966", "H 0.653 -2.105 -2.088", "H 1.190 0.574 1.154", "H 0.700 -1.649 1.493"]}, "run_times": ["search by a learned potential (OrbMol-v2) plus a model of solvation (29 atoms): 687 s on 32 vCPUs (AMD EPYC).", "convergence of saddles, with the descents to their ends, by B3LYP-D4 in C-PCM water, in PySCF (29 atoms): 931 s on 16 vCPUs (AMD EPYC).", "relaxation of the lowest candidates by B3LYP-D4 in C-PCM water, in PySCF, 2 runs (29 atoms): 426 to 782 s each on 16 vCPUs (AMD EPYC).", "vibrations by B3LYP-D4 in C-PCM water, in PySCF, 3 runs (29 atoms): 608 to 1,068 s each on 32 vCPUs (AMD EPYC, Intel Xeon).", "search by a learned potential (OrbMol-v2) plus a model of solvation, 3 runs (14 to 15 atoms): 23 to 351 s each on 16 vCPUs (AMD EPYC).", "relaxation of the lowest candidates by B3LYP-D4 in C-PCM water, in PySCF, 5 runs (3 to 15 atoms): 17 to 183 s each on 4 vCPUs (AMD EPYC).", "vibrations by B3LYP-D4 in C-PCM water, in PySCF, 2 runs (14 to 15 atoms): 105 to 193 s each on 16 vCPUs (AMD EPYC).", "vibrations by B3LYP-D4 in C-PCM water, in PySCF, 3 runs (3 to 15 atoms): 7 to 344 s each on 4 vCPUs (AMD EPYC).", "search by a learned potential (OrbMol-v2) plus a model of solvation, 2 runs (3 to 4 atoms): 10 to 60 s each on 4 vCPUs (AMD EPYC).", "def2-TZVPD single points in PySCF, in four functionals in SMD water, and in ωB97M-V also in C-PCM and a vacuum, 3 runs (29 atoms): 716 to 1,033 s each on 8 vCPUs (AMD EPYC, Intel Xeon).", "def2-TZVPD single points in PySCF, in four functionals in SMD water, and in ωB97M-V also in C-PCM and a vacuum, 5 runs (3 to 15 atoms): 18 to 178 s each on 4 vCPUs (AMD EPYC)."]}